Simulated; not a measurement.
{"series": "on β-Si₃N₄(0001) with 6.0 NH₂ and 6.0 NH per nm²: first MCl₄ binds at N–H and loses Cl as HCl; and in this step the grafted group loses Cl as HCl to another N–H", "what_changes": "the central atom M", "about": "These values are gathered from the members' own records, and the series may have further members that aren't given here. A pair of members is compared in the methods that have both. The methods disagree on it if two put it in opposite orders, each by more than any stated margin, and it's otherwise too close to tell if one is within that margin. Signs are counted likewise. A percentage is null where the mean size is within the margin. Agreement between methods doesn't show that they're right.", "quantities": [{"quantity": "the barrier from the lowest earlier minimum on the surface to the saddle, in eV", "methods_and_checks": [{"for": ["Hf"], "about": "Plane-wave PAW DFT on slabs in the DFT code, with no zero-point terms. A learned potential proposed the structures, r²SCAN+rVV10 converged them, and any other method is a single point on those. This sort of step missed our check against measurements. Against 4 measured apparent activation energies, of silanes with silica's OH and of water with Al–CH₃, with zero-point terms added, r²SCAN+rVV10 was off by 0.27 eV on average (31% of their mean size), and too low in 2. On the same structures the error was 0.26 eV (30%) in HSE06-D3(BJ), 0.28 eV (33%) in rev-vdW-DF2, 0.48 eV (56%) in RPBE. Of 5 differences over 0.3 eV between those cases, r²SCAN+rVV10 had the right sign in 3, and was off by 0.45 eV (55%) on average. One reference was measured in supercritical CO₂, and one is our slope through two measured rates. No barrier of a metal precursor, or on a nitride, was checked. As a rough test of energies, one molecule's ligand exchanges in r²SCAN+rVV10 released this share of a whole cycle's measured heat, which includes the film's condensation: 72% for Al₂O₃. RPBE has no dispersion term, so can put a state that dispersion binds, as it does a large adsorbed molecule, far too high. The methods' agreement is therefore also counted without it."}, {"for": ["Si"], "about": "Plane-wave PAW DFT on slabs in the DFT code, with no zero-point terms. A learned potential proposed the structures, r²SCAN+rVV10 converged them, and any other method is a single point on those. This sort of step missed our check against measurements. Against 4 measured apparent activation energies, of silanes with silica's OH and of water with Al–CH₃, with zero-point terms added, r²SCAN+rVV10 was off by 0.27 eV on average (31% of their mean size), and too low in 2. On the same structures the error was 0.26 eV (30%) in HSE06-D3(BJ), 0.28 eV (33%) in rev-vdW-DF2, 0.48 eV (56%) in RPBE. Of 5 differences over 0.3 eV between those cases, r²SCAN+rVV10 had the right sign in 3, and was off by 0.45 eV (55%) on average. One reference was measured in supercritical CO₂, and one is our slope through two measured rates. No barrier of a metal precursor, or on a nitride, was checked. As a rough test of energies, one molecule's ligand exchanges in r²SCAN+rVV10 released this share of a whole cycle's measured heat, which includes the film's condensation: 72% for Al₂O₃. RPBE has no dispersion term, so can put a state that dispersion binds, as it does a large adsorbed molecule, far too high. The methods' agreement is therefore also counted without it. A value “on a cluster” is a hybrid's on the slab, corrected to the named method on a cluster that is cut from it, and so isn't independent of that hybrid's."}], "members": [{"member": "Hf", "r²SCAN+rVV10": 1.23, "HSE06-D3(BJ)": 1.25, "rev-vdW-DF2": 1.14, "RPBE": 0.95, "ωB97M-V": 1.26}, {"member": "Si", "r²SCAN+rVV10": 1.96, "CCSD(T) on a cluster": 2.16, "HSE06-D3(BJ)": 1.92, "rev-vdW-DF2": 1.86, "RPBE": 2.53, "ωB97M-V": 2.1}], "agreement": {"margin": 0.03, "all methods but RPBE and CCSD(T) on a cluster": {"on_each_member's_sign": {"agree": 2, "disagree": 0}, "on_each_pair's_order": {"agree": 1, "disagree": 0}}, "all methods": {"on_each_member's_sign": {"agree": 2, "disagree": 0}, "on_each_pair's_order": {"agree": 1, "disagree": 0}}, "HSE06-D3(BJ) against r²SCAN+rVV10": {"on_each_member's_sign": {"agree": 2, "disagree": 0}, "on_each_pair's_order": {"agree": 1, "disagree": 0}, "mean_difference": -0.01, "mean_absolute_difference_as_percent_of_the_mean_size": 1.9, "mean_absolute_difference_in_changes_between_members_as_percent_of_their_mean_size": 8.2}, "rev-vdW-DF2 against r²SCAN+rVV10": {"on_each_member's_sign": {"agree": 2, "disagree": 0}, "on_each_pair's_order": {"agree": 1, "disagree": 0}, "mean_difference": -0.095, "mean_absolute_difference_as_percent_of_the_mean_size": 6.0, "mean_absolute_difference_in_changes_between_members_as_percent_of_their_mean_size": 1.4}, "ωB97M-V against r²SCAN+rVV10": {"on_each_member's_sign": {"agree": 2, "disagree": 0}, "on_each_pair's_order": {"agree": 1, "disagree": 0}, "mean_difference": 0.085, "mean_absolute_difference_as_percent_of_the_mean_size": 5.3, "mean_absolute_difference_in_changes_between_members_as_percent_of_their_mean_size": 15.1}, "RPBE against r²SCAN+rVV10": {"on_each_member's_sign": {"agree": 2, "disagree": 0}, "on_each_pair's_order": {"agree": 1, "disagree": 0}, "mean_difference": 0.145, "mean_absolute_difference_as_percent_of_the_mean_size": 26.6, "mean_absolute_difference_in_changes_between_members_as_percent_of_their_mean_size": 116.4}}}, {"quantity": "the largest rise on the whole way from the reactants to the products, any desorption included, in eV", "methods_and_checks": [{"for": ["Hf"], "about": "Plane-wave PAW DFT on slabs in the DFT code, with no zero-point terms. A learned potential proposed the structures, r²SCAN+rVV10 converged them, and any other method is a single point on those. This sort of step missed our check against measurements. Against 4 measured apparent activation energies, of silanes with silica's OH and of water with Al–CH₃, with zero-point terms added, r²SCAN+rVV10 was off by 0.27 eV on average (31% of their mean size), and too low in 2. On the same structures the error was 0.26 eV (30%) in HSE06-D3(BJ), 0.28 eV (33%) in rev-vdW-DF2, 0.48 eV (56%) in RPBE. Of 5 differences over 0.3 eV between those cases, r²SCAN+rVV10 had the right sign in 3, and was off by 0.45 eV (55%) on average. One reference was measured in supercritical CO₂, and one is our slope through two measured rates. No barrier of a metal precursor, or on a nitride, was checked. As a rough test of energies, one molecule's ligand exchanges in r²SCAN+rVV10 released this share of a whole cycle's measured heat, which includes the film's condensation: 72% for Al₂O₃. RPBE has no dispersion term, so can put a state that dispersion binds, as it does a large adsorbed molecule, far too high. The methods' agreement is therefore also counted without it."}, {"for": ["Si"], "about": "Plane-wave PAW DFT on slabs in the DFT code, with no zero-point terms. A learned potential proposed the structures, r²SCAN+rVV10 converged them, and any other method is a single point on those. This sort of step missed our check against measurements. Against 4 measured apparent activation energies, of silanes with silica's OH and of water with Al–CH₃, with zero-point terms added, r²SCAN+rVV10 was off by 0.27 eV on average (31% of their mean size), and too low in 2. On the same structures the error was 0.26 eV (30%) in HSE06-D3(BJ), 0.28 eV (33%) in rev-vdW-DF2, 0.48 eV (56%) in RPBE. Of 5 differences over 0.3 eV between those cases, r²SCAN+rVV10 had the right sign in 3, and was off by 0.45 eV (55%) on average. One reference was measured in supercritical CO₂, and one is our slope through two measured rates. No barrier of a metal precursor, or on a nitride, was checked. As a rough test of energies, one molecule's ligand exchanges in r²SCAN+rVV10 released this share of a whole cycle's measured heat, which includes the film's condensation: 72% for Al₂O₃. RPBE has no dispersion term, so can put a state that dispersion binds, as it does a large adsorbed molecule, far too high. The methods' agreement is therefore also counted without it. A value “on a cluster” is a hybrid's on the slab, corrected to the named method on a cluster that is cut from it, and so isn't independent of that hybrid's."}], "members": [{"member": "Hf", "r²SCAN+rVV10": 1.55, "HSE06-D3(BJ)": 1.57, "rev-vdW-DF2": 1.42, "RPBE": 0.95, "ωB97M-V": 1.56}, {"member": "Si", "r²SCAN+rVV10": 1.96, "CCSD(T) on a cluster": 2.16, "HSE06-D3(BJ)": 1.92, "rev-vdW-DF2": 1.86, "RPBE": 2.53, "ωB97M-V": 2.1}], "agreement": {"margin": 0.03, "all methods but RPBE and CCSD(T) on a cluster": {"on_each_member's_sign": {"agree": 2, "disagree": 0}, "on_each_pair's_order": {"agree": 1, "disagree": 0}}, "all methods": {"on_each_member's_sign": {"agree": 2, "disagree": 0}, "on_each_pair's_order": {"agree": 1, "disagree": 0}}, "HSE06-D3(BJ) against r²SCAN+rVV10": {"on_each_member's_sign": {"agree": 2, "disagree": 0}, "on_each_pair's_order": {"agree": 1, "disagree": 0}, "mean_difference": -0.01, "mean_absolute_difference_as_percent_of_the_mean_size": 1.7, "mean_absolute_difference_in_changes_between_members_as_percent_of_their_mean_size": 14.6}, "rev-vdW-DF2 against r²SCAN+rVV10": {"on_each_member's_sign": {"agree": 2, "disagree": 0}, "on_each_pair's_order": {"agree": 1, "disagree": 0}, "mean_difference": -0.115, "mean_absolute_difference_as_percent_of_the_mean_size": 6.6, "mean_absolute_difference_in_changes_between_members_as_percent_of_their_mean_size": 7.3}, "ωB97M-V against r²SCAN+rVV10": {"on_each_member's_sign": {"agree": 2, "disagree": 0}, "on_each_pair's_order": {"agree": 1, "disagree": 0}, "mean_difference": 0.075, "mean_absolute_difference_as_percent_of_the_mean_size": 4.3, "mean_absolute_difference_in_changes_between_members_as_percent_of_their_mean_size": 31.7}, "RPBE against r²SCAN+rVV10": {"on_each_member's_sign": {"agree": 2, "disagree": 0}, "on_each_pair's_order": {"agree": 1, "disagree": 0}, "mean_difference": -0.015, "mean_absolute_difference_as_percent_of_the_mean_size": 33.3, "mean_absolute_difference_in_changes_between_members_as_percent_of_their_mean_size": 285.4}}}, {"quantity": "the reaction energy, in eV", "methods_and_checks": [{"for": ["Hf"], "about": "Plane-wave PAW DFT on slabs in the DFT code, with no zero-point terms. A learned potential proposed the structures, r²SCAN+rVV10 converged them, and any other method is a single point on those. This sort of step missed our check against measurements. Against 4 measured apparent activation energies, of silanes with silica's OH and of water with Al–CH₃, with zero-point terms added, r²SCAN+rVV10 was off by 0.27 eV on average (31% of their mean size), and too low in 2. On the same structures the error was 0.26 eV (30%) in HSE06-D3(BJ), 0.28 eV (33%) in rev-vdW-DF2, 0.48 eV (56%) in RPBE. Of 5 differences over 0.3 eV between those cases, r²SCAN+rVV10 had the right sign in 3, and was off by 0.45 eV (55%) on average. One reference was measured in supercritical CO₂, and one is our slope through two measured rates. No barrier of a metal precursor, or on a nitride, was checked. As a rough test of energies, one molecule's ligand exchanges in r²SCAN+rVV10 released this share of a whole cycle's measured heat, which includes the film's condensation: 72% for Al₂O₃. RPBE has no dispersion term, so can put a state that dispersion binds, as it does a large adsorbed molecule, far too high. The methods' agreement is therefore also counted without it."}, {"for": ["Si"], "about": "Plane-wave PAW DFT on slabs in the DFT code, with no zero-point terms. A learned potential proposed the structures, r²SCAN+rVV10 converged them, and any other method is a single point on those. This sort of step missed our check against measurements. Against 4 measured apparent activation energies, of silanes with silica's OH and of water with Al–CH₃, with zero-point terms added, r²SCAN+rVV10 was off by 0.27 eV on average (31% of their mean size), and too low in 2. On the same structures the error was 0.26 eV (30%) in HSE06-D3(BJ), 0.28 eV (33%) in rev-vdW-DF2, 0.48 eV (56%) in RPBE. Of 5 differences over 0.3 eV between those cases, r²SCAN+rVV10 had the right sign in 3, and was off by 0.45 eV (55%) on average. One reference was measured in supercritical CO₂, and one is our slope through two measured rates. No barrier of a metal precursor, or on a nitride, was checked. As a rough test of energies, one molecule's ligand exchanges in r²SCAN+rVV10 released this share of a whole cycle's measured heat, which includes the film's condensation: 72% for Al₂O₃. RPBE has no dispersion term, so can put a state that dispersion binds, as it does a large adsorbed molecule, far too high. The methods' agreement is therefore also counted without it. A value “on a cluster” is a hybrid's on the slab, corrected to the named method on a cluster that is cut from it, and so isn't independent of that hybrid's."}], "members": [{"member": "Hf", "r²SCAN+rVV10": 1.55, "HSE06-D3(BJ)": 1.57, "rev-vdW-DF2": 1.42, "RPBE": 0.91, "ωB97M-V": 1.56}, {"member": "Si", "r²SCAN+rVV10": 1.23, "CCSD(T) on a cluster": 1.09, "HSE06-D3(BJ)": 1.19, "rev-vdW-DF2": 1.22, "RPBE": 1.27, "ωB97M-V": 1.1}], "agreement": {"margin": 0.03, "all methods but RPBE and CCSD(T) on a cluster": {"on_each_member's_sign": {"agree": 2, "disagree": 0}, "on_each_pair's_order": {"agree": 1, "disagree": 0}}, "all methods": {"on_each_member's_sign": {"agree": 2, "disagree": 0}, "on_each_pair's_order": {"agree": 0, "disagree": 1}}, "HSE06-D3(BJ) against r²SCAN+rVV10": {"on_each_member's_sign": {"agree": 2, "disagree": 0}, "on_each_pair's_order": {"agree": 1, "disagree": 0}, "mean_difference": -0.01, "mean_absolute_difference_as_percent_of_the_mean_size": 2.2, "mean_absolute_difference_in_changes_between_members_as_percent_of_their_mean_size": 18.8}, "rev-vdW-DF2 against r²SCAN+rVV10": {"on_each_member's_sign": {"agree": 2, "disagree": 0}, "on_each_pair's_order": {"agree": 1, "disagree": 0}, "mean_difference": -0.07, "mean_absolute_difference_as_percent_of_the_mean_size": 5.0, "mean_absolute_difference_in_changes_between_members_as_percent_of_their_mean_size": 37.5}, "ωB97M-V against r²SCAN+rVV10": {"on_each_member's_sign": {"agree": 2, "disagree": 0}, "on_each_pair's_order": {"agree": 1, "disagree": 0}, "mean_difference": -0.06, "mean_absolute_difference_as_percent_of_the_mean_size": 5.0, "mean_absolute_difference_in_changes_between_members_as_percent_of_their_mean_size": 43.7}, "RPBE against r²SCAN+rVV10": {"on_each_member's_sign": {"agree": 2, "disagree": 0}, "on_each_pair's_order": {"agree": 0, "disagree": 1}, "mean_difference": -0.3, "mean_absolute_difference_as_percent_of_the_mean_size": 24.5, "mean_absolute_difference_in_changes_between_members_as_percent_of_their_mean_size": 212.5}}}]}